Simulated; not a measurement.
{"formula": "Rb4TlNp3Se8", "space_group": "R-3m", "property": "Bader charges", "method": {"name": "r²SCAN+rVV10, with Bader's analysis of the density", "program": "our DFT code", "known_error": "In our tests on over 100 crystals, our DFT code's and VASP's mean charges of an element differed by 0.01 e in the median, and by about 0.3 e at most, in perchlorates, where our DFT code's match a calculation with all the electrons."}, "notes": ["Sites are numbered by element in the order of the structure's list, and are given only where an element's atoms differ by 0.05 e or more.", "A Bader charge is not an oxidation state: in a salt it's usually smaller, and in an alloy it also counts how the atoms share the space.", "Our own script averages the atoms' charges, and gives any maximum of the density on a bond between two like atoms of a non-metal or metalloid to those atoms.", "Electrons between the atoms, as in an electride, count as an atom's unless the density has a maximum there.", "The values leave out spin–orbit coupling.", "The remaining notes are on the crystal's structure and ground state.", "A partly filled 5f shell has several states in r²SCAN, and a calculation can end in one that is up to 0.1 eV per atom above the lowest, with another gap and another ranking of the magnetic orders.", "The ground state's moments on neptunium are the spins alone, without the orbital moments that spin–orbit coupling brings. The real moments on neptunium, and their order, may be quite different, or they may vanish.", "r²SCAN+rVV10 can give a metal moments that are too large, or that the real one lacks, and can choose the wrong order."], "caution": "The crystal's structure or ground state is in some doubt; see the notes after the results.", "values": {"mean_charges_e": {"Rb": 0.79, "Tl": 0.58, "Np": 1.85, "Se": -1.16}, "charges_of_unlike_sites_e": {"Se1": -1.24, "Se2": -1.14}, "mean_basin_volumes_Å3": {"Rb": 28.9, "Tl": 27.0, "Np": 22.0, "Se": 37.8}}, "structure": {"cell": {"a": 8.692, "c": 23.454}, "sites": [["Rb", "3a", 0, 0, 0], ["Rb", "9e", 0.5, 0, 0], ["Tl", "3b", 0, 0, 0.5], ["Np", "9d", 0.5, 0, 0.5], ["Se", "6c", 0, 0, 0.2332], ["Se", "18h", 0.1574, 0.8426, 0.1005]], "relaxed_in": "r²SCAN+rVV10", "starting_structure": "a calculated one from the Alexandria database"}, "ground_state": {"method": "r²SCAN+rVV10", "program": "our DFT code", "energy_above_hull_meV_per_atom": 16, "magnetic_order": "antiferromagnetic", "kind_of_order_is_decided_in_this_method": false}, "notes_on_the_results": {"notes": ["The remaining notes are on the crystal's structure and ground state.", "The magnetic order is undecided, since the states that were compared may fill their orbitals differently.", "The ground state's Fermi level lies about 0.4 eV below a gap of about 0.8 eV, with 4 holes between them for every 32 atoms. r²SCAN puts the filled 5f levels of neptunium too high and the empty ones too low, which can close a gap.", "Spin–orbit coupling takes the ground state's density of states at the Fermi level from 0.30 to 0.36 per eV per atom."]}, "run_times": {"this_property": ["Our DFT code, r²SCAN+rVV10 single point with Bader charges (32 atoms, 242 k-points, spin-polarised): 5.6 min on 16 vCPUs (AMD EPYC)."]}}